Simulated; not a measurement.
{"material": "Mo₀.₂₅W₀.₇₅Te₂ on MoSeS", "family": "stacked monolayers of transition-metal dichalcogenides", "design": {"first": "MoSeS", "second": "Mo0.25W0.75Te2"}, "what": "The band offsets of one monolayer on another. The barrier for an electron is the second sheet's conduction edge less the first's, and for a hole the first's valence edge less the second's. Where a sheet's two faces are of different elements, the one named last faces the other sheet. A polar sheet's free structure may be given either way up. No sheet's stability was tested. Structures are Cartesian, in Å.", "method": "Each free sheet is relaxed in r²SCAN+rVV10 within its structure type, after a rough relaxation in PBEsol. Its band edges against the vacuum are HSE06's, with r²SCAN's shift by spin–orbit coupling. A slightly strained common cell, relaxed in r²SCAN+rVV10, adds the dipole that joining makes. It stands for a twisted or incommensurate stack, on which the spacing and binding depend. The sheets' mixing of states and screening of each other are left out, as are excitons, and an alloy is one ordered cell. All is in VASP, without spin polarisation.", "check_against_measurements": {"summary": "Five measured barriers for electrons, all between dichalcogenides of Mo, W or Pt, were missed by 0.07 eV on average, and the difference between two that share a sheet by 0.13 eV, against 0.29 for predicting no change. Three are differences of excitons' energies that neglect their binding, so are probably too small (Baranowski 2017, Catanzaro 2023, Zhao 2024), one is converted from a valence offset (Li 2021, with Goryca 2019's gaps), and the only one from tunnelling spectra was missed by 0.26 eV (Zhang 2025). No polar sheet, no sheet of Zr, Hf or Pd, and no gap or binding energy was checked.", "properties": {"barrier for electrons": {"bar": "missed, with only five measured junctions and four independent changes, where it asks for six of each (their error in a change was 0.13 eV, against 0.29 for predicting none)", "least_change_taken_as_resolved": "0.3 eV"}}, "failed": {"barrier for holes": "an error in a change of 1.12 eV, against a bar of 0.35 and 1.07 for predicting no change, mostly through three doubtful measurements among nine"}}, "warnings": ["The telluride alloy is in its prismatic form. Grown crystals with over about 8% of W are distorted semimetals instead (Rhodes et al., arXiv:1610.02480)."], "first": {"name": "MoSeS", "formula": "MoSeS", "structure_type": "trigonal prisms, like MoS₂", "edges_against_the_facing_vacuum_eV": {"r2SCAN": {"valence": -6.197, "conduction": -4.538}, "HSE06": {"valence": -6.444, "conduction": -4.41}, "HSE06_with_spin_orbit_shift": {"valence": -6.354, "conduction": -4.416}}, "edges_in_this_cell's_zone": ["K", "K"], "gap_eV": 1.938, "least_direct_gap_eV": 1.938, "vacuum_rise_from_far_to_facing_side_eV": 0.748, "before_relaxing": {"symbols": ["S", "Mo", "Se"], "cell": [[3.1571, 0.0, 0.0], [-1.57855, 2.734129, 0.0], [0.0, 0.0, 17.374148]], "positions": [[-0.0, 1.822753, 7.0], [0.0, 0.0, 8.576602], [-0.0, 1.822753, 10.374148]]}, "relaxed": {"symbols": ["S", "Mo", "Se"], "cell": [[3.239897, 0.0, 0.0], [-1.619949, 2.805833, 0.0], [0.0, 0.0, 17.215508]], "positions": [[-0.0, 1.870555, 7.0], [-0.0, 0.0, 8.522285], [-0.0, 1.870555, 10.215508]]}}, "second": {"name": "Mo0.25W0.75Te2", "formula": "MoW3Te8", "structure_type": "trigonal prisms, with the metals ordered in a 2×2 cell", "edges_against_the_facing_vacuum_eV": {"r2SCAN": {"valence": -4.885, "conduction": -3.723}, "HSE06": {"valence": -5.062, "conduction": -3.582}, "HSE06_with_spin_orbit_shift": {"valence": -4.825, "conduction": -3.601}}, "edges_in_this_cell's_zone": ["K", "K"], "gap_eV": 1.223, "least_direct_gap_eV": 1.223, "vacuum_rise_from_far_to_facing_side_eV": -0.0, "before_relaxing": {"symbols": ["Te", "Mo", "Te", "Te", "W", "Te", "Te", "W", "Te", "Te", "W", "Te"], "cell": [[7.1788, 0.0, 0.0], [-3.5894, 6.217023, 0.0], [0.0, 0.0, 17.58497]], "positions": [[0.0, 2.072341, 7.0], [0.0, 0.0, 8.792485], [0.0, 2.072341, 10.58497], [-1.7947, 5.180853, 7.0], [-1.7947, 3.108512, 8.792485], [-1.7947, 5.180853, 10.58497], [3.5894, 2.072341, 7.0], [3.5894, 0.0, 8.792485], [3.5894, 2.072341, 10.58497], [1.7947, 5.180853, 7.0], [1.7947, 3.108512, 8.792485], [1.7947, 5.180853, 10.58497]]}, "relaxed": {"symbols": ["Te", "Mo", "Te", "Te", "W", "Te", "Te", "W", "Te", "Te", "W", "Te"], "cell": [[7.085691, 0.0, 0.0], [-3.542846, 6.136389, 0.0], [0.0, 0.0, 17.596653]], "positions": [[-0.0, 2.044153, 7.0], [-0.0, 0.0, 8.798326], [-0.0, 2.044153, 10.596653], [-1.772557, 5.114312, 7.0], [-1.767593, 3.070406, 8.798326], [-1.772557, 5.114312, 10.596653], [3.542846, 2.045463, 7.002985], [-0.0, 6.131966, 8.798326], [3.542846, 2.045463, 10.593668], [1.772557, 5.114312, 7.0], [1.767593, 3.070406, 8.798326], [1.772557, 5.114312, 10.596653]]}}, "alignment": "type II, with electrons in MoSeS and holes in Mo₀.₂₅W₀.₇₅Te₂, 0.57 eV apart", "barriers_from_first_into_second_eV": {"electron": 0.656, "hole": -1.371}, "stack": {"principal_strains": [[0.0017, 0.0017], [-0.0017, -0.0017]], "spacing_A": 3.611, "rigid_binding_meV_per_A2": 17.74, "rise_of_second_sheet_by_the_dipole_eV": -0.158, "before_relaxing": {"symbols": ["S", "Mo", "Se", "S", "Mo", "Se", "S", "Mo", "Se", "S", "Mo", "Se", "S", "Mo", "Se", "S", "Mo", "Se", "S", "Mo", "Se", "S", "Mo", "Se", "S", "Mo", "Se", "S", "Mo", "Se", "S", "Mo", "Se", "S", "Mo", "Se", "S", "Mo", "Se", "S", "Mo", "Se", "S", "Mo", "Se", "S", "Mo", "Se", "S", "Mo", "Se", "S", "Mo", "Se", "S", "Mo", "Se", "Te", "Mo", "Te", "Te", "W", "Te", "Te", "W", "Te", "Te", "W", "Te", "Te", "Mo", "Te", "Te", "W", "Te", "Te", "W", "Te", "Te", "W", "Te", "Te", "Mo", "Te", "Te", "W", "Te", "Te", "W", "Te", "Te", "W", "Te", "Te", "Mo", "Te", "Te", "W", "Te", "Te", "W", "Te", "Te", "W", "Te"], "cell": [[14.146904, 0.0, 0.0], [-7.073451, 12.251578, 0.0], [0.0, 0.0, 24.304161]], "positions": [[9.307174, 1.0747, 10.215508], [11.168609, 1.28964, 8.693223], [9.307174, 1.0747, 7.0], [8.934888, 4.2988, 10.215508], [10.796322, 4.513739, 8.693223], [8.934888, 4.2988, 7.0], [6.328879, 2.36434, 10.215508], [8.190313, 2.57928, 8.693223], [6.328879, 2.36434, 7.0], [3.72287, 0.42988, 10.215508], [5.584304, 0.64482, 8.693223], [3.72287, 0.42988, 7.0], [5.956592, 5.58844, 10.215508], [7.818026, 5.803379, 8.693223], [5.956592, 5.58844, 7.0], [3.350583, 3.65398, 10.215508], [5.212018, 3.868919, 8.693223], [3.350583, 3.65398, 7.0], [0.744574, 1.71952, 10.215508], [2.606009, 1.93446, 8.693223], [0.744574, 1.71952, 7.0], [5.212018, 12.036639, 10.215508], [0.0, 0.0, 8.693223], [5.212018, 12.036639, 7.0], [5.584305, 8.812539, 10.215508], [7.44574, 9.027479, 8.693223], [5.584305, 8.812539, 7.0], [2.978296, 6.878079, 10.215508], [4.839731, 7.093019, 8.693223], [2.978296, 6.878079, 7.0], [0.372288, 4.94362, 10.215508], [2.233722, 5.158559, 8.693223], [0.372288, 4.94362, 7.0], [11.913183, 3.00916, 10.215508], [-0.372287, 3.2241, 8.693223], [11.913183, 3.00916, 7.0], [2.60601, 10.102179, 10.215508], [4.467444, 10.317119, 8.693223], [2.60601, 10.102179, 7.0], [1e-06, 8.167719, 10.215508], [1.861435, 8.382659, 8.693223], [1e-06, 8.167719, 7.0], [-2.606008, 6.23326, 10.215508], [-0.744574, 6.448199, 8.693223], [-2.606008, 6.23326, 7.0], [-0.372286, 11.391819, 10.215508], [1.489149, 11.606758, 8.693223], [-0.372286, 11.391819, 7.0], [-2.978295, 9.457359, 10.215508], [-1.11686, 9.672299, 8.693223], [-2.978295, 9.457359, 7.0], [8.562601, 7.522899, 10.215508], [-3.722869, 7.737839, 8.693223], [8.562601, 7.522899, 7.0], [-5.95659, 10.746999, 10.215508], [-4.095156, 10.961938, 8.693223], [-5.95659, 10.746999, 7.0], [-1.459495, 5.275478, 17.304161], [-3.226726, 6.295789, 15.505835], [-1.459495, 5.275478, 13.707508], [2.079495, 5.275478, 17.304161], [0.310001, 6.291374, 15.505835], [2.079495, 5.275478, 13.707508], [10.920178, 2.211929, 17.301176], [2.074539, 3.235102, 15.505835], [10.920178, 2.211929, 13.710493], [0.31, 2.210622, 17.304161], [-1.45454, 3.235101, 15.505835], [0.31, 2.210622, 13.707508], [5.613957, 5.275478, 17.304161], [3.846726, 6.295789, 15.505835], [5.613957, 5.275478, 13.707508], [9.152947, 5.275478, 17.304161], [7.383453, 6.291374, 15.505835], [9.152947, 5.275478, 13.707508], [3.846726, 2.211929, 17.301176], [9.147991, 3.235102, 15.505835], [3.846726, 2.211929, 13.710493], [7.383452, 2.210622, 17.304161], [5.618913, 3.235101, 15.505835], [7.383452, 2.210622, 13.707508], [-4.996221, 11.401267, 17.304161], [0.31, 0.17, 15.505835], [-4.996221, 11.401267, 13.707508], [-1.457231, 11.401267, 17.304161], [-3.226725, 12.417163, 15.505835], [-1.457231, 11.401267, 13.707508], [7.383452, 8.337718, 17.301176], [-1.462187, 9.360891, 15.505835], [7.383452, 8.337718, 13.710493], [-3.226726, 8.336411, 17.304161], [-4.991265, 9.360891, 15.505835], [-3.226726, 8.336411, 13.707508], [2.077231, 11.401267, 17.304161], [7.383452, 0.17, 15.505835], [2.077231, 11.401267, 13.707508], [5.616222, 11.401267, 17.304161], [3.846727, 12.417163, 15.505835], [5.616222, 11.401267, 13.707508], [0.31, 8.337718, 17.301176], [5.611266, 9.360891, 15.505835], [0.31, 8.337718, 13.710493], [3.846726, 8.336411, 17.304161], [2.082187, 9.360891, 15.505835], [3.846726, 8.336411, 13.707508]]}, "relaxed": {"symbols": ["S", "Mo", "Se", "S", "Mo", "Se", "S", "Mo", "Se", "S", "Mo", "Se", "S", "Mo", "Se", "S", "Mo", "Se", "S", "Mo", "Se", "S", "Mo", "Se", "S", "Mo", "Se", "S", "Mo", "Se", "S", "Mo", "Se", "S", "Mo", "Se", "S", "Mo", "Se", "S", "Mo", "Se", "S", "Mo", "Se", "S", "Mo", "Se", "S", "Mo", "Se", "S", "Mo", "Se", "S", "Mo", "Se", "Te", "Mo", "Te", "Te", "W", "Te", "Te", "W", "Te", "Te", "W", "Te", "Te", "Mo", "Te", "Te", "W", "Te", "Te", "W", "Te", "Te", "W", "Te", "Te", "Mo", "Te", "Te", "W", "Te", "Te", "W", "Te", "Te", "W", "Te", "Te", "Mo", "Te", "Te", "W", "Te", "Te", "W", "Te", "Te", "W", "Te"], "cell": [[14.146904, 0.0, 0.0], [-7.073451, 12.251578, 0.0], [0.0, 0.0, 24.428116]], "positions": [[9.307267, 1.075419, 10.21909], [11.167771, 1.292492, 8.692311], [9.307291, 1.074865, 7.002085], [8.933482, 4.291454, 10.212271], [10.796402, 4.513965, 8.694384], [8.935063, 4.298474, 7.00136], [6.323157, 2.365743, 10.21305], [8.188631, 2.577494, 8.692611], [6.328405, 2.364263, 7.001395], [3.724306, 0.429106, 10.22054], [5.584205, 0.644254, 8.694003], [3.722853, 0.429908, 7.002474], [5.960554, 5.592101, 10.204111], [7.820349, 5.802777, 8.691693], [5.956781, 5.588733, 7.000395], [3.348852, 3.656802, 10.217121], [5.210912, 3.87016, 8.692001], [3.350651, 3.65393, 7.002071], [0.749325, 1.715064, 10.206747], [2.608163, 1.934016, 8.693171], [0.744627, 1.719536, 7.000993], [5.208074, 12.043182, 10.20812], [-0.000676, -0.001009, 8.691359], [5.211697, 12.036296, 7.001147], [5.585802, 8.812437, 10.219791], [7.44532, 9.025958, 8.693153], [5.584327, 8.812873, 7.002366], [2.976772, 6.876064, 10.217639], [4.8395, 7.094518, 8.693241], [2.978742, 6.87845, 7.001918], [0.372471, 4.943866, 10.218339], [2.233178, 5.158856, 8.69319], [0.372049, 4.943504, 7.002267], [11.915957, 3.012023, 10.216162], [-0.370869, 3.224007, 8.693341], [11.913533, 3.009535, 7.001978], [2.605772, 10.098648, 10.216812], [4.467368, 10.317029, 8.694413], [2.606472, 10.101707, 7.002319], [-0.004237, 8.164917, 10.203158], [1.861273, 8.381396, 8.69267], [-0.000137, 8.167544, 7.0], [-2.60877, 6.236673, 10.217746], [-0.746181, 6.446913, 8.692453], [-2.606291, 6.232817, 7.002095], [-0.365415, 11.391494, 10.212527], [1.491434, 11.60649, 8.692986], [-0.372245, 11.392267, 7.001342], [-2.977017, 9.462299, 10.213808], [-1.116401, 9.673425, 8.691342], [-2.97817, 9.458041, 7.001827], [8.565523, 7.522258, 10.216507], [-3.722335, 7.739322, 8.693247], [8.562935, 7.522853, 7.001965], [-5.961556, 10.742983, 10.213848], [-4.09613, 10.962868, 8.694004], [-5.956386, 10.74696, 7.001732], [-1.45977, 5.275769, 17.428043], [-3.225446, 6.295303, 15.6283], [-1.460031, 5.274285, 13.821051], [2.080053, 5.275583, 17.427633], [0.310827, 6.288146, 15.626303], [2.081175, 5.275858, 13.819384], [10.919713, 2.211529, 17.423778], [2.074975, 3.236542, 15.625314], [10.918443, 2.210261, 13.825979], [0.309975, 2.210177, 17.427739], [-1.456477, 3.236432, 15.627205], [0.30561, 2.214405, 13.828711], [5.613258, 5.275553, 17.427885], [3.84467, 6.296764, 15.627165], [5.609896, 5.272655, 13.831077], [9.153242, 5.275952, 17.427977], [7.383617, 6.291873, 15.626499], [9.155822, 5.28092, 13.825108], [3.846394, 2.212446, 17.423972], [9.148278, 3.236363, 15.626119], [3.847885, 2.209204, 13.824803], [7.383731, 2.209917, 17.427697], [5.619582, 3.232551, 15.626707], [7.388192, 2.210089, 13.823988], [-4.997124, 11.401061, 17.427765], [0.311275, 0.169946, 15.6271], [-4.991649, 11.40507, 13.823202], [-1.45636, 11.40127, 17.427973], [3.846715, 0.165309, 15.628616], [-1.462552, 11.40248, 13.823953], [7.383798, 8.33775, 17.423722], [-1.464847, 9.361406, 15.626488], [7.380457, 8.339784, 13.824714], [-3.227132, 8.336027, 17.427674], [-4.990752, 9.360928, 15.624411], [-3.227485, 8.329897, 13.823091], [2.076439, 11.4019, 17.427686], [7.383172, 0.169812, 15.626296], [2.075016, 11.402964, 13.82112], [5.616957, 11.40179, 17.427942], [10.91953, 0.163725, 15.625817], [5.619648, 11.395883, 13.827924], [0.309798, 8.337747, 17.423924], [5.610128, 9.35914, 15.628101], [0.313728, 8.339683, 13.835619], [3.846416, 8.335599, 17.428116], [2.085121, 9.36309, 15.627005], [3.847049, 8.337348, 13.820315]]}}, "run_times": ["r²SCAN+rVV10 relaxation of a free sheet in VASP, on 10×10 k-points (3 atoms): 259 s on 16 vCPUs (AMD EPYC).", "r²SCAN and HSE06 bands of a free sheet in VASP, on 18×18 k-points (3 atoms): 279 s on 16 vCPUs (Intel Xeon).", "r²SCAN bands of a free sheet with spin–orbit coupling in VASP, on 36×36 k-points (3 atoms): 435 s on 16 vCPUs (Intel Xeon).", "r²SCAN+rVV10 relaxation of a free sheet in VASP, on 5×5 k-points (12 atoms): 1,601 s on 16 vCPUs (AMD EPYC).", "r²SCAN and HSE06 bands of a free sheet in VASP, on 6×6 k-points (12 atoms): 385 s on 60 vCPUs (Intel Xeon).", "r²SCAN bands of a free sheet with spin–orbit coupling in VASP, on 6×6 k-points (12 atoms): 180 s on 60 vCPUs (Intel Xeon).", "r²SCAN+rVV10 search for the stack's spacing in VASP, on 2×2 k-points (105 atoms): 3,790 s on 60 vCPUs (AMD EPYC).", "r²SCAN+rVV10 relaxation of the stack in VASP, on 2×2 k-points (105 atoms): 3,242 s on 60 vCPUs (AMD EPYC).", "r²SCAN+rVV10 energy and dipole of the stack in VASP, on 2×2 k-points (105 atoms): 1,977 s on 60 vCPUs (AMD EPYC).", "r²SCAN+rVV10 energy and dipole of the stack's lower sheet in VASP, on 2×2 k-points (57 atoms): 1,920 s on 60 vCPUs (AMD EPYC).", "r²SCAN+rVV10 energy and dipole of the stack's upper sheet in VASP, on 2×2 k-points (48 atoms): 1,519 s on 60 vCPUs (AMD EPYC)."]}